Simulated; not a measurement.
{"formula": "SrNbO2N", "space_group": "P4mm", "property": "electric field gradients and quadrupole couplings", "method": {"name": "r²SCAN", "program": "dft", "known_error": "In our tests on 74 crystals, 83 quadrupole couplings of various elements lay typically 10% from the measured ones, and within 25% four times in five, though small ones can be far off."}, "notes": ["The gradients are for atoms at rest. Vzz is the tensor's principal value of largest size. A coupling is the size of eQVzz/h, for the isotope's tabulated quadrupole moment Q (Stone, IAEA, INDC(NDS)-0833, 2021).", "The remaining notes are on the crystal's structure and ground state.", "The gap in r²SCAN is typically 20 to 30% too narrow, by our tests."], "caution": "Some of these results are doubtful; see the notes after them.", "values": {"sites": {"Sr": {"Vzz_1e21_V_per_m2": 4.9, "asymmetry": 0.0, "isotope": "87Sr", "quadrupole_coupling_size_MHz": 36.2, "highest_NQR_line_MHz": 6.03}, "Nb": {"Vzz_1e21_V_per_m2": 4.73, "asymmetry": 0.0, "Vzz_axis": "along c (towards a neighbouring N)", "isotope": "93Nb", "quadrupole_coupling_size_MHz": 36.6, "highest_NQR_line_MHz": 6.1}, "O": {"Vzz_1e21_V_per_m2": 2.26, "asymmetry": 0.94, "isotope": "17O", "quadrupole_coupling_size_MHz": 1.4, "highest_NQR_line_MHz": 0.374}, "N": {"Vzz_1e21_V_per_m2": -3.64, "asymmetry": 0.0, "isotope": "14N", "quadrupole_coupling_size_MHz": 1.8, "highest_NQR_line_MHz": 1.35}}}, "structure": {"cell": {"a": 3.934, "c": 4.536}, "sites": [["Sr", "1a", 0, 0, 0], ["Nb", "1b", 0.5, 0.5, 0.4788], ["O", "2c", 0.5, 0, 0.3823], ["N", "1b", 0.5, 0.5, 0.8755]], "relaxed_in": "r²SCAN", "starting_structure": "a calculated one from the Open Quantum Materials Database"}, "ground_state": {"method": "r²SCAN", "program": "dft", "energy_above_hull_meV_per_atom": 23, "magnetic_order": "none"}, "notes_on_the_results": {"notes": ["By Löwdin's projections, Nb's d orbitals hold 3.28 electrons, and dxy + dx²−y² − (dxz + dyz)/2 − dz² is −0.44, with z along the axis of Vzz. These counts move charge from anions to cations, so they compare only between sites with like neighbours, and to about 0.03 electron. A positive imbalance makes Vzz more positive, but uneven p orbitals, which aren't counted, often outweigh it.", "Where the asymmetry is near 1, Vzz's sign and axis say little.", "The remaining notes are on the crystal's structure and ground state.", "The crystal lies 23 meV per atom above another structure of this formula, one from OQMD in space group Ima2."]}, "run_times": {"this_property": ["r²SCAN single point with electric field gradients (5 atoms, 512 k-points): 7 s on 4 vCPUs (AMD EPYC).", "r²SCAN single point (5 atoms, 512 k-points): 8 s on 4 vCPUs (AMD EPYC).", "Together these used 60 vCPU-seconds."]}}